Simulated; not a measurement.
{"material": "amorphous SiO₂/largely crystalline HfO₂ with an oxide layer of 75% Sn and 25% Y", "family": "dipole layers between amorphous silica and largely crystalline hafnia", "design": {"dopant": "Sn", "codopant": "Y", "share": 25}, "added_cations_1e14_per_cm2": {"Sn": 5.44, "Y": 1.81}, "method": "Learned potentials made this structure. NEP89 quenched the two films, and PET-MAD relaxed them, and then, with every mass set to 25 u, melted the middle of the stack at 5000 K, held it at 3200 K for 4.5 ps, cooled it to 1400 K in 9 ps and then to 100 K, and relaxed it. r²SCAN at 500 eV (PAW, Γ point, dipole correction) then relaxed it for up to 12 steps, towards 0.12 eV/Å. Atoms tagged 0 stayed where the potentials put them, and those tagged 2 moved as one body. The undoped stacks' and crystalline oxides' values were calculated beforehand in the DFT code, with the same PAW files. A threshold shift is the vacuum step of a blank, which is the same stack with a layer of HfO₂, less this stack's.", "check_against_measurements": "This method missed its check: for six elements, differences between mean shifts were 0.32 V off, where 0.25 was allowed and predicting no change gives 0.44. That supports a large change's direction, and not its size. The other quantities are unchecked. No measured shift was compared for Sn. Measured with Y alone, in other stacks: −0.14 V for 0.1 nm of its oxide, and −0.22 V for 0.7 nm (Zheng et al., IEEE Transactions on Electron Devices, 2022).", "limits": "There is no silicon channel, gate metal or fixed charge, and the layer was put at the interface by hand. The potentials have no explicit long-range electrostatics. PET-MAD's energies favour large dipoles more than r²SCAN's do, so it probably exaggerates differences between layers. The slab's free faces can set its gap. The melt's height is fixed by an assumed volume for each oxide, which the added thickness mostly repeats.", "note": "This is one small glass. Its step scatters from glass to glass by 0.6 to 1.2 V, depending on the layer, so only the mean of many is a prediction. A state's shares are as the DFT code divides it among the atoms, and another division would give other shares.", "zero_of_the_shifts": "The blank only adds HfO₂ to HfO₂, which should shift nothing, yet its vacuum step lies 0.26 ± 0.05 V from that of the stack with no layer, for an unknown cause. So the zero of these shifts is unsure by about that much, and those from the blank were mostly more negative than the measured ones. This layer's mean shift is negative from the blank and positive from the stack with no layer, so the calculation doesn't show which way it moves a threshold.", "threshold_shift_of_all_cells_V": {"mean": -0.056, "standard_error": 0.067, "cells": 123, "mean_from_the_stack_with_no_layer": 0.187}, "r2SCAN": {"vacuum_step_hafnia_less_silica_eV": -1.583, "slab_gap_eV": 3.197, "highest_filled_state_shares": {"Si": 0.02, "O": 0.96, "Hf": 0.0, "Y": 0.01, "Sn": 0.01}, "lowest_empty_state_shares": {"Si": 0.01, "O": 0.59, "Hf": 0.07, "Y": 0.02, "Sn": 0.31}, "threshold_shift_V": -0.044, "largest_force_left_eV_per_angstrom": 0.283, "dopants": {"Sn": {"effective_coordination_number": 5.01, "oxygen_bond_angstrom": 2.027, "share_of_its_oxygens_on_Si": 0.22, "share_of_its_oxygens_on_Hf": 0.57}, "Y": {"effective_coordination_number": 5.11, "oxygen_bond_angstrom": 2.301, "share_of_its_oxygens_on_Si": 0.36, "share_of_its_oxygens_on_Hf": 0.36}}, "Si_O_Si_bridges": 43, "oxygens_on_one_Si": 12, "O_O_bonds": 0}, "structure_from_the_learned_potentials": {"cell_angstrom": [10.5, 10.5, 29.0], "elements": "Si Si O O Si O O Si O Si Si Si O O O O Si Si O O O O Si O O O O O Si O Si O O O O O Si O Si O Si O O O O O O O O O Si O Si Si Si Si O Si O O O O O Si Si O O O O O O Si O O O O O O Hf O O O O O Hf O O Hf O Hf O O Hf O O O Hf Hf O Hf Hf O O Hf O O O O Hf Hf O Hf Hf Hf O O O O Hf O O O O O O O Hf O Hf Hf O O Hf O O O O Hf Hf Hf O Hf O O O Y Sn O O Y O O Sn O O Sn O O O O O O Sn O Sn O Sn", "tags": "10011110111001011101001010100101101010011100011111101000111000010011101011221221211222222111112112122221121222212121111222111111212221212121112211111111111111111111111", "positions_angstrom": [[6.236, 3.009, 12.893], [10.06, 7.42, 6.157], [2.42, 7.739, 7.296], [3.712, 8.171, 9.642], [2.414, 3.744, 15.971], [0.69, 3.393, 9.409], [6.203, 5.584, 9.792], [6.4, 3.985, 6.704], [5.905, 10.352, 10.882], [4.307, 1.29, 14.613], [8.31, 2.213, 10.962], [7.18, 6.887, 5.851], [9.618, 8.591, 7.209], [5.304, 10.366, 13.87], [2.889, 2.609, 8.22], [0.771, 9.311, 9.74], [0.856, 2.547, 10.776], [7.619, 4.894, 9.406], [6.654, 5.325, 5.761], [10.029, 5.134, 12.215], [2.307, 5.9, 5.5], [6.117, 7.909, 5.12], [5.052, 5.092, 10.813], [0.992, 3.598, 6.694], [4.089, 4.168, 9.888], [8.722, 7.001, 5.291], [9.818, 7.719, 11.433], [6.251, 1.048, 8.267], [8.091, 9.01, 7.574], [5.688, 4.243, 12.013], [3.432, 8.661, 8.146], [1.677, 1.116, 10.422], [2.935, 0.5, 13.751], [0.709, 1.144, 8.141], [7.94, 3.604, 10.308], [4.889, 4.062, 7.273], [9.1, 6.232, 11.496], [2.571, 5.163, 7.974], [4.986, 8.916, 5.745], [1.937, 7.799, 11.553], [1.513, 0.11, 9.106], [0.495, 9.931, 12.316], [0.806, 8.001, 5.253], [0.138, 6.085, 6.918], [6.625, 2.439, 6.122], [6.869, 8.685, 12.762], [8.181, 1.006, 9.939], [7.68, 6.196, 12.338], [9.876, 2.16, 11.42], [8.767, 5.935, 9.886], [3.504, 7.758, 11.185], [2.778, 10.134, 8.138], [0.586, 8.692, 11.274], [1.266, 2.675, 8.028], [3.678, 4.028, 8.34], [6.469, 0.862, 6.643], [4.197, 6.329, 11.4], [5.661, 9.647, 12.382], [7.411, 3.41, 13.975], [7.447, 4.266, 7.903], [7.717, 10.283, 6.587], [4.834, 8.659, 7.352], [3.55, 8.438, 5.059], [6.856, 0.174, 9.569], [1.484, 5.181, 6.748], [7.299, 7.582, 7.337], [1.624, 2.853, 12.151], [7.556, 9.311, 9.056], [7.149, 1.944, 12.052], [5.354, 0.035, 5.718], [4.177, 8.886, 12.186], [2.321, 7.546, 5.681], [5.01, 9.825, 18.252], [8.737, 4.109, 16.314], [3.692, 4.44, 23.89], [6.137, 7.934, 23.938], [3.079, 2.308, 15.481], [6.457, 6.182, 22.126], [7.574, 0.934, 22.406], [4.789, 4.533, 20.014], [3.736, 6.179, 21.93], [2.212, 8.01, 20.301], [7.932, 1.44, 16.457], [8.99, 9.682, 21.929], [7.574, 4.433, 22.412], [8.944, 7.934, 23.887], [3.691, 0.935, 23.881], [2.325, 7.931, 22.408], [6.132, 0.93, 23.931], [3.287, 4.55, 18.612], [6.718, 1.005, 20.247], [1.887, 4.471, 20.223], [0.964, 9.739, 19.858], [7.406, 6.226, 18.27], [8.938, 0.936, 23.882], [7.45, 7.848, 20.313], [3.565, 8.134, 18.565], [10.238, 6.182, 23.515], [9.1, 6.743, 14.613], [2.325, 4.433, 22.412], [4.99, 9.68, 23.509], [6.456, 2.684, 22.124], [1.21, 9.683, 22.128], [3.438, 8.903, 14.607], [3.905, 0.041, 15.909], [6.136, 4.429, 23.941], [4.77, 6.241, 18.151], [8.984, 2.687, 21.93], [4.988, 6.181, 23.517], [2.322, 0.934, 22.41], [3.735, 2.69, 21.931], [0.933, 6.312, 19.899], [7.577, 7.932, 22.411], [5.825, 2.783, 19.726], [1.206, 6.182, 22.121], [1.771, 1.092, 20.323], [10.198, 8.094, 17.261], [1.242, 4.367, 15.129], [10.488, 2.162, 20.283], [8.942, 4.44, 23.887], [3.738, 9.68, 21.925], [1.205, 2.683, 22.12], [0.957, 0.854, 16.955], [4.994, 7.953, 20.016], [4.867, 2.366, 13.457], [9.768, 3.064, 18.807], [2.891, 1.128, 17.412], [9.862, 0.431, 19.75], [10.237, 9.682, 23.517], [6.057, 6.186, 19.803], [0.887, 7.93, 23.937], [0.881, 0.934, 23.939], [4.987, 2.683, 23.516], [6.684, 3.392, 17.991], [0.885, 4.43, 23.938], [7.352, 4.39, 20.254], [3.694, 7.933, 23.88], [6.318, 9.568, 19.728], [10.236, 2.683, 23.514], [8.807, 7.737, 18.61], [2.261, 6.342, 18.433], [1.203, 1.115, 13.069], [6.461, 9.681, 22.118], [8.984, 6.184, 21.929], [2.36, 9.8, 18.396], [9.788, 4.386, 14.214], [9.778, 1.047, 16.026], [5.556, 1.738, 15.766], [6.513, 7.969, 15.748], [6.444, 10.134, 16.378], [3.639, 8.001, 16.512], [4.166, 2.322, 18.669], [6.906, 3.254, 15.922], [10.394, 1.936, 14.353], [9.832, 5.816, 18.878], [8.477, 4.447, 18.307], [9.122, 9.833, 15.25], [6.299, 5.246, 15.372], [3.616, 4.782, 16.42], [1.526, 8.518, 14.663], [4.535, 7.223, 14.212], [2.067, 3.23, 17.524], [10.218, 8.2, 15.327], [7.611, 9.366, 18.202], [7.085, 7.099, 14.002], [10.24, 8.088, 19.982], [4.89, 6.442, 16.063]]}, "structure_after_r2SCAN": {"cell_angstrom": [10.5, 10.5, 29.0], "elements": "Si Si O O Si O O Si O Si Si Si O O O O Si Si O O O O Si O O O O O Si O Si O O O O O Si O Si O Si O O O O O O O O O Si O Si Si Si Si O Si O O O O O Si Si O O O O O O Si O O O O O O Hf O O O O O Hf O O Hf O Hf O O Hf O O O Hf Hf O Hf Hf O O Hf O O O O Hf Hf O Hf Hf Hf O O O O Hf O O O O O O O Hf O Hf Hf O O Hf O O O O Hf Hf Hf O Hf O O O Y Sn O O Y O O Sn O O Sn O O O O O O Sn O Sn O Sn", "tags": "10011110111001011101001010100101101010011100011111101000111000010011101011221221211222222111112112122221121222212121111222111111212221212121112211111111111111111111111", "positions_angstrom": [[6.464, 3.114, 12.746], [10.06, 7.42, 6.157], [2.42, 7.739, 7.296], [3.775, 8.206, 9.633], [2.977, 3.941, 15.86], [0.709, 3.414, 9.4], [6.282, 5.674, 9.715], [6.4, 3.985, 6.704], [5.986, 10.46, 10.764], [4.727, 1.434, 14.55], [8.392, 2.273, 10.853], [7.18, 6.887, 5.851], [9.618, 8.591, 7.209], [5.668, 10.465, 13.7], [2.889, 2.609, 8.22], [0.88, 9.378, 9.781], [0.862, 2.65, 10.806], [7.696, 4.966, 9.344], [6.654, 5.325, 5.761], [10.328, 5.128, 11.875], [2.307, 5.9, 5.5], [6.117, 7.909, 5.12], [5.152, 5.154, 10.74], [0.992, 3.598, 6.694], [4.158, 4.204, 9.864], [8.722, 7.001, 5.291], [9.99, 7.725, 11.242], [6.251, 1.048, 8.267], [8.091, 9.01, 7.574], [5.861, 4.344, 11.912], [3.432, 8.661, 8.146], [1.71, 1.187, 10.48], [3.312, 0.679, 13.638], [0.709, 1.144, 8.141], [8.077, 3.709, 10.278], [4.889, 4.062, 7.273], [9.322, 6.23, 11.269], [2.571, 5.163, 7.974], [4.986, 8.916, 5.745], [2.102, 7.872, 11.594], [1.567, 0.172, 9.124], [0.604, 9.867, 12.416], [0.806, 8.001, 5.253], [0.138, 6.085, 6.918], [6.625, 2.439, 6.122], [7.222, 8.833, 12.478], [8.312, 1.103, 9.775], [7.91, 6.194, 12.094], [9.911, 2.209, 11.437], [8.904, 5.983, 9.67], [3.654, 7.812, 11.183], [2.778, 10.134, 8.138], [0.733, 8.708, 11.269], [1.266, 2.675, 8.028], [3.678, 4.028, 8.34], [6.469, 0.862, 6.643], [4.29, 6.36, 11.373], [5.934, 9.724, 12.224], [7.771, 3.453, 13.671], [7.447, 4.266, 7.903], [7.717, 10.283, 6.587], [4.834, 8.659, 7.352], [3.55, 8.438, 5.059], [6.972, 0.241, 9.505], [1.484, 5.181, 6.748], [7.299, 7.582, 7.337], [1.643, 2.972, 12.18], [7.634, 9.341, 9.064], [7.185, 1.95, 11.863], [5.354, 0.035, 5.718], [4.43, 8.934, 12.129], [2.321, 7.546, 5.681], [5.863, 10.028, 17.922], [9.363, 4.301, 15.864], [4.609, 4.764, 23.492], [7.054, 8.258, 23.54], [3.579, 2.454, 15.477], [7.374, 6.506, 21.728], [8.49, 1.258, 22.008], [5.594, 4.825, 19.762], [4.653, 6.503, 21.531], [2.986, 8.345, 19.968], [8.497, 1.692, 16.285], [9.907, 10.006, 21.531], [8.491, 4.757, 22.014], [9.861, 8.259, 23.488], [4.608, 1.259, 23.483], [3.242, 8.255, 22.009], [7.049, 1.254, 23.532], [4.085, 4.803, 18.374], [7.528, 1.292, 19.872], [2.579, 4.706, 19.889], [1.721, 10.137, 19.468], [8.157, 6.462, 17.869], [9.855, 1.26, 23.484], [8.325, 8.118, 19.917], [4.377, 8.384, 18.324], [11.155, 6.506, 23.117], [9.552, 7.081, 14.016], [3.242, 4.758, 22.014], [5.907, 10.004, 23.111], [7.372, 3.008, 21.725], [2.127, 10.007, 21.73], [3.986, 9.079, 14.473], [4.371, 0.223, 15.774], [7.053, 4.753, 23.543], [5.529, 6.46, 17.887], [9.901, 3.012, 21.531], [5.904, 6.505, 23.119], [3.239, 1.258, 22.012], [4.652, 3.014, 21.533], [1.665, 6.657, 19.564], [8.494, 8.256, 22.013], [6.656, 3.094, 19.446], [2.123, 6.506, 21.722], [2.819, 1.498, 19.706], [10.746, 7.855, 16.603], [1.855, 4.552, 14.952], [11.614, 2.739, 19.697], [9.859, 4.764, 23.489], [4.655, 10.004, 21.527], [2.122, 3.007, 21.722], [1.459, 0.937, 17.291], [5.86, 8.22, 19.714], [5.109, 2.532, 13.381], [10.378, 3.164, 18.262], [3.586, 1.415, 17.411], [10.836, 1.007, 19.823], [11.154, 10.006, 23.118], [6.892, 6.454, 19.478], [1.804, 8.254, 23.539], [1.798, 1.258, 23.541], [5.904, 3.007, 23.118], [7.379, 3.734, 17.674], [1.802, 4.754, 23.539], [8.185, 4.681, 19.88], [4.611, 8.257, 23.482], [7.19, 9.846, 19.37], [11.153, 3.007, 23.116], [9.551, 7.954, 18.082], [3.05, 6.598, 18.198], [1.553, 1.08, 12.978], [7.378, 10.005, 21.72], [9.901, 6.508, 21.531], [3.231, 10.016, 18.119], [10.508, 4.328, 13.86], [10.383, 1.288, 16.185], [6.115, 1.864, 15.543], [7.153, 8.134, 15.518], [7.183, 10.331, 16.036], [4.291, 8.151, 16.288], [4.97, 2.676, 18.364], [7.473, 3.43, 15.638], [11.047, 2.001, 14.431], [10.585, 5.99, 18.626], [9.234, 4.7, 17.86], [9.702, 10.127, 15.239], [6.886, 5.392, 15.106], [4.232, 4.95, 16.23], [2.087, 8.745, 14.459], [5.192, 7.364, 14.002], [2.642, 3.49, 17.456], [10.678, 8.473, 14.776], [8.503, 9.689, 17.849], [7.498, 7.24, 13.707], [11.086, 8.471, 19.293], [5.557, 6.619, 15.842]]}, "run_times": ["melt and quench of 2 cells with the learned potential PET-MAD, 64 runs (167 atoms): 2,192 to 5,399 s each on 4 vCPUs (AMD EPYC, Intel Xeon).", "r²SCAN relaxation, 127 runs (167 atoms): 117 to 1,279 s each on 16 vCPUs (AMD EPYC, Intel Xeon).", "HSE06 single point, 4 runs (167 atoms): 496 to 995 s each on 16 vCPUs (AMD EPYC, Intel Xeon)."]}